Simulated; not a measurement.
{"formula": "CuGaSeS", "space_group": "I2_12_12_1", "property": "Seebeck coefficient against doping and temperature", "of": {"carriers": "holes"}, "method": {"name": "Boltzmann equation at a constant relaxation time, on HSE06's bands with spin–orbit coupling, as our own script fitted them to its levels and r²SCAN's", "program": "The DFT code and BoltzTraP2 26.3.1", "known_error": "In our tests on 16 doped crystals with gaps under 1 eV in r²SCAN, it missed 66 measured coefficients by 20 μV/K in the median, and nine in ten by under 70."}, "notes": ["BoltzTraP2 interpolated the bands from 291 k-points that symmetry leaves distinct, and misses further points near the edges by about 2 meV.", "Each mass is that of one parabolic band with as many holes and the same conductivity or Seebeck coefficient.", "The values without an axis are for grains of all orientations side by side.", "While one sign of carrier conducts, the coefficient depends on how the relaxation time changes with energy, and not on its length. The second set of values has scattering in proportion to the density of states, which in doped crystals missed measurements by more, nearly always falling short, and sometimes had the wrong sign.", "Doping only moves the Fermi level in the static crystal's bands, which is crude at 10²¹ per cm³. Phonon drag and polarons are left out, and whether the crystal can be so doped or so heated isn't calculated.", "The remaining notes are on the crystal's structure and ground state.", "r²SCAN puts Cu's and Ag's filled d levels too high, so such a compound's gap is typically 0.6 to 1.1 eV too narrow, and can close."], "caution": "Some of these results are doubtful; see the notes after them.", "values": {"net_doping_per_cm3": [1e+18, 1e+19, 1e+20, 1e+21], "seebeck_coefficient_microvolt_per_K": {"300 K": [502, 312, 158, 65], "600 K": [645, 448, 263, 120], "900 K": [722, 524, 330, 161]}, "seebeck_coefficient_with_scattering_by_density_of_states_microvolt_per_K": {"300 K": [382, 198, 76, 26], "600 K": [524, 329, 156, 50], "900 K": [606, 409, 221, 79]}, "seebeck_coefficient_by_axis_microvolt_per_K": {"a": {"300 K": [514, 322, 156, 65], "600 K": [645, 448, 261, 121], "900 K": [722, 524, 331, 165]}, "b": {"300 K": [510, 319, 162, 68], "600 K": [653, 456, 270, 122], "900 K": [727, 529, 335, 162]}, "c": {"300 K": [485, 299, 156, 62], "600 K": [638, 441, 258, 116], "900 K": [716, 518, 325, 158]}}, "conductivity_over_relaxation_time_1e18_per_ohm_m_s": {"300 K": [0.039, 0.39, 3.6, 32], "600 K": [0.035, 0.35, 3.4, 30], "900 K": [0.031, 0.31, 3.1, 28]}, "conductivity_over_relaxation_time_by_axis_1e18_per_ohm_m_s": {"a": {"300 K": [0.039, 0.39, 3.8, 32], "600 K": [0.036, 0.36, 3.5, 31], "900 K": [0.032, 0.32, 3.2, 29]}, "b": {"300 K": [0.035, 0.34, 3.3, 32], "600 K": [0.033, 0.33, 3.2, 31], "900 K": [0.03, 0.3, 3.0, 28]}, "c": {"300 K": [0.044, 0.42, 3.7, 31], "600 K": [0.036, 0.36, 3.4, 30], "900 K": [0.031, 0.31, 3.1, 27]}}, "undoped_seebeck_coefficient_microvolt_per_K": {"900 K": -620}, "undoped_seebeck_coefficient_with_scattering_by_density_of_states_microvolt_per_K": {"900 K": -957}, "undoped_seebeck_coefficient_by_axis_microvolt_per_K": {"a": {"900 K": -622}, "b": {"900 K": -613}, "c": {"900 K": -625}}, "undoped_conductivity_over_relaxation_time_1e18_per_ohm_m_s": {"900 K": 0.00011}, "undoped_conductivity_over_relaxation_time_by_axis_1e18_per_ohm_m_s": {"a": {"900 K": 0.00012}, "b": {"900 K": 0.00011}, "c": {"900 K": 0.00011}}, "undoped_carriers_of_each_sign_per_cm3": {"900 K": 650000000000000.0}, "fermi_level_below_the_valence_band_top_eV": {"300 K": [-0.07, -0.01, 0.07, 0.23], "600 K": [-0.23, -0.11, 0.02, 0.21], "900 K": [-0.41, -0.23, -0.05, 0.18]}, "conductivity_mass_in_electron_masses": {"300 K": [0.72, 0.73, 0.78, 0.89], "600 K": [0.81, 0.81, 0.83, 0.93], "900 K": [0.9, 0.9, 0.91, 1.0]}, "seebeck_mass_in_electron_masses": {"300 K": [1.1, 1.1, 1.4, 2.2], "600 K": [1.6, 1.6, 1.8, 2.3], "900 K": [1.9, 2.0, 2.0, 2.3]}, "highest_power_factor_over_relaxation_time_1e10_W_per_m_K2_s": {"300 K": 13, "600 K": 44, "900 K": 73}, "doping_at_that_power_factor_per_cm3": {"300 K": 1e+21, "600 K": 1e+21, "900 K": 1e+21}, "seebeck_coefficient_at_that_power_factor_microvolt_per_K": {"300 K": 65, "600 K": 120, "900 K": 161}, "with_a_coefficient_of_at_least_100_microvolt_per_K": {"highest_power_factor_over_relaxation_time_1e10_W_per_m_K2_s": {"300 K": 12}, "doping_at_that_power_factor_per_cm3": {"300 K": 3e+20}, "seebeck_coefficient_at_that_power_factor_microvolt_per_K": {"300 K": 100}}, "gap_of_these_bands_eV": 1.72}, "structure": {"cell": {"a": 5.437, "b": 5.477, "c": 10.821}, "sites": [["Cu", "4c", 0, 0.25, 0.1101], ["Ga", "4c", 0, 0.25, 0.6216], ["Se", "4a", 0.7593, 0, 0.25], ["S", "4b", 0.25, 0.9949, 0]], "relaxed_in": "r²SCAN", "starting_structure": "a calculated one from the Materials Project"}, "ground_state": {"method": "r²SCAN", "program": "dft", "energy_above_hull_meV_per_atom": 8, "magnetic_order": "none"}, "notes_on_the_results": {"notes": ["The bands are r²SCAN's, corrected by a fit to HSE06's own levels at 39 k-points. Near the edges the fit misses a point that is left out of it by about 6 meV, on average.", "The bands have a gap of 1.72 eV, against a gap of 0.90 eV in r²SCAN with spin–orbit coupling.", "Within 0.3 eV of their top, the valence bands have maxima at Γ (one valley), at Γ (one valley, 0.06 eV lower) and at Γ (one valley, 0.19 eV lower).", "The undoped values hang on the gap, and the coefficient above all on the assumption that electrons and holes have the same relaxation time. At 900 K they hold only for a perfect crystal, since a real one's defects can outnumber so few carriers. At 900 K the coefficient can be tens of μV/K off, since the sums count no state over 18 kT from the Fermi level. At 300 and 600 K the gap is too wide for the sums to give them.", "The highest power factor is sought among the dopings of 10¹⁷ to 10²¹ per cm³ that give the coefficient the carriers' own sign, and leave the Fermi level within 0.5 eV of the gap. At 300, 600 and 900 K it is still rising at one of those limits. At 300 K its coefficient is under 100 μV/K in size, so the carriers' own conduction of heat would leave a poor thermoelectric."]}, "run_times": {"this_property": ["r²SCAN+SOC single point with band energies, 8 runs (8 atoms, 128 k-points): from 17 s (bands at 4 k-points) to 52 s (bands at 117 k-points) on 16 vCPUs (AMD EPYC), summing to 3.8 min.", "Gaussian-process model of a hybrid's correction to the bands, 3 runs: 2 s each on 4 vCPUs (AMD EPYC), summing to 6 s.", "HSE06+SOC single point with band energies, 2 runs (8 atoms, 3×3×3 k-mesh, light settings): 2.9 min (bands at 13 k-points) and 3.5 min (bands at 18 k-points) on 16 vCPUs (AMD EPYC).", "BoltzTraP2, band interpolation and Boltzmann transport (8 atoms, 12 bands, 291 irreducible k-points): 17 s on 4 vCPUs (AMD EPYC).", "BoltzTraP2, band interpolation and search for valleys (8 atoms, 12 bands, 291 irreducible k-points): 18 s on 4 vCPUs (AMD EPYC).", "Together these used 2.7 vCPU-hours."]}}